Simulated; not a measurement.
{"formula": "CrFeCo2", "space_group": "P4/mmm", "property": "magnetic ground state among collinear orders", "method": {"name": "r²SCAN", "program": "dft", "known_error": "On metals of V to Ni other than oxides and halides in our tests, it told rightly whether a magnet has a net moment or is an antiferromagnet in 82 of 96, made strong magnets' net moments 14% too large on average, and gave moments to 13 of 22 that have no magnetic order. Its competing phases and elements may have used any of our builds. Put on one zero, their energies agreed within 0.13 meV per atom in nine of ten, but about one magnetic run in fifty ended in another state."}, "notes": ["The moments are spins alone, and a site's is that within a sphere whose radius is about 0.4 of its atom's shortest bond.", "Moments that are too large can reverse the polarisation's sign, as they do in iron.", "r²SCAN puts the magnetic metals Cr, Fe and Co too low in energy beside many of their compounds, so one that has been made can seem unstable, most of all where that element is among its competing phases.", "In our tests r²SCAN made most magnetic metals' net moments too large, a few by over half. A weak moment can be several times too large, and even a large one may not be real."], "caution": "Some of these results are doubtful; see the notes after them.", "structure": {"cell": {"a": 3.569, "c": 3.584}, "sites": [["Cr", "1a", 0, 0, 0], ["Fe", "1c", 0.5, 0.5, 0], ["Co", "2e", 0, 0.5, 0.5]], "relaxed_in": "r²SCAN", "starting_structure": "a calculated one from the Alexandria database"}, "values": {"magnetic_order": "ferrimagnetic", "kind_of_order_is_decided_in_this_method": true, "net_moment_μB_per_formula_unit": 1.83, "magnetisation_T": 0.47, "site_moments_μB": {"Cr": -2.96, "Fe": 2.7, "Co": 1.33}, "spin_polarisation_at_fermi_level_percent": -91, "list_of_orders": [{"order": "the ground state's order (spins opposed in all of the Cr–Fe pairs at 2.52 Å, none of the Co–Co pairs at 2.52 Å, all of the Co–Cr pairs at 2.53 Å and none of the Cr–Cr pairs at 3.57 Å)", "energy_meV_per_magnetic_atom": 0}, {"order": "spins opposed in all of the Cr–Fe pairs at 2.52 Å, none of the Co–Co pairs at 2.52 Å, half of the Co–Cr pairs at 2.53 Å and 1/3 of the Cr–Cr pairs at 3.57 Å (2.1 μB on Cr)", "energy_meV_per_magnetic_atom": 195}, {"order": "spins opposed in all of the Cr–Fe pairs at 2.52 Å, all of the Co–Co pairs at 2.52 Å, half of the Co–Cr pairs at 2.53 Å and 1/3 of the Cr–Cr pairs at 3.57 Å (1.8 μB on Cr)", "energy_meV_per_magnetic_atom": 204}, {"order": "Co opposed to Cr and Fe (spins opposed in none of the Cr–Fe pairs at 2.52 Å, none of the Co–Co pairs at 2.52 Å, all of the Co–Cr pairs at 2.53 Å and none of the Cr–Cr pairs at 3.57 Å) (2.0 μB on Cr and 1.9 μB on Fe)", "energy_meV_per_magnetic_atom": 275}]}, "ground_state": {"method": "r²SCAN", "program": "dft", "energy_above_hull_meV_per_atom": 203}, "notes_on_the_results": {"notes": ["By their coarse meshes of k-points, the list's energies can be several meV off.", "The polarisation is averaged over about 0.1 eV, and is negative since it favours the minority spin.", "Spins are opposed in all of the Cr–Fe pairs at 2.52 Å and in all of the Co–Cr pairs at 2.53 Å.", "This is the lowest state found from 13 collinear starts. The list's distances and energies, per Cr or Fe or Co atom, are from rougher runs with fewer k-points, on the structure relaxed from parallel spins. Some spins of a parallel start turned over by themselves, so there is no relaxed parallel state to compare with. The list leaves out further states, from +225 up."]}}